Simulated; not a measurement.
{"formula": "AgAu", "space_group": "I4_1/amd", "property": "optical response and colour of a metal", "method": {"name": "r²SCAN", "program": "dft", "known_error": "In our tests on 21 metals, its reflectance near 633 nm missed the measured one by 4 percentage points in the median, but by 19 to 28 in copper, TiN and AuAl₂, and in an earlier test by 38 in VN."}, "notes": ["The spectrum is that of independent particles, without local fields or spin–orbit coupling. The free electrons' damping isn't calculated, but taken as 0.1 eV. The transitions between bands are smeared by 0.1 eV, and their lifetimes, which would smooth peaks and dips, are left out.", "A reflectance is a flat surface's at normal incidence, and the colour is that of its mirror reflection in daylight. They and ε are means over polarisations. The film is free-standing and has that mean ε, and the sunlight is AM1.5G. The sphere is far smaller than the wavelength, and a value for a range is a mean over photon energy.", "r²SCAN puts the filled d bands of Ag and Au too high, so any transitions from them begin too low, in a true metal by some tenths of an eV.", "The lowest plasmon is taken as the first energy at which ε₁ rises through zero with an ε₂ under 2, or under 5 if that zero is sharp."], "values": {"unscreened_plasma_energy_of_free_electrons_eV": 8.26, "least_unscreened_plasma_energy_over_polarisations_eV": 7.94, "polarisation_of_plasmon_and_onset": "along c", "lowest_plasmon_eV": null, "interband_onset_eV": null, "reflectance_percent": {"450 nm": 38, "550 nm": 89, "633 nm": 92, "650 nm": 93}, "permittivity_at_633_nm": {"ε1": -16, "ε2": 2.7}, "interband_ε2": {"0.5 eV": 36, "0.75 eV": 23, "1 eV": 21, "1.25 eV": 8.0, "1.5 eV": 4.2, "2 eV": 1.7, "3 eV": 5.2, "5 eV": 4.4}, "plasmonic_quality_−ε1/ε2_at_633_nm": 5.9, "colour_CIELAB": {"L*": 95, "a*": -10, "b*": 37, "C*": 39}, "sunlight_absorbed_by_an_opaque_piece_percent": 16, "daylight_through_a_10_nm_film_percent": 62, "width_of_hyperbolic_range_eV": 0.0, "absorption_of_a_small_sphere_in_water_um2_per_um3": {"400 to 700 nm": 40, "700 to 1350 nm": 0.97}, "mean_interband_ε2_from_800_to_2500_nm": 17}, "measured": ["Measured on Au0.5Ag0.5 (alloy, Fm-3m): plasma energy 9.02 eV (film, Drude term of a Drude plus two-critical-point model)."], "structure": {"origin_choice": 2, "cell": {"a": 4.116, "c": 8.216}, "sites": [["Ag", "4a", 0, 0.75, 0.125], ["Au", "4b", 0, 0.25, 0.375]], "relaxed_in": "r²SCAN", "starting_structure": "a calculated one from the Alexandria database"}, "ground_state": {"method": "r²SCAN", "program": "dft", "energy_above_hull_meV_per_atom": 0, "magnetic_order": "none"}, "notes_on_the_results": {"notes": ["The free electrons' plasma energy is 8.26 eV (7.9 across c and 8.9 along c). The plasmon is given for light polarised along c, where the crystal conducts best. That polarisation's ε₁ first rises through zero at 3.43 eV, but with an ε₂ of 5.7 that is too damped to count as a plasmon. That polarisation has no plasmon up to 24 eV.", "Up to 8 eV, the mean ε₂ of the transitions between bands has a local peak of 7.1 at 3.8 eV. For light polarised along c, the ε₂ of the transitions between bands is already over 1 at 0.3 eV, the lowest energy that is looked at, so no onset is given. But it falls under 1 higher up. Counting only energies below 5 eV, it stays there longest from 1.98 eV, and that stretch ends at 2.36 eV.", "At 633 nm, depending on the polarisation, it reflects 92% across c and 94% along c, a contrast of 2 points.", "Between 0.5 and 5 eV, a small sphere of it in water absorbs with its most prominent peak at 2.54 eV, where its cross-section for each volume is 125 μm² per μm³ and ε is −3.8 + 2.0i. The sphere's plasmon needs ε₁ near −3.5 and a small ε₂.", "From 6.01 eV to 6.16 eV, ε₁ is negative for one polarisation and positive for another. But to count as hyperbolic it has to be larger in size than ε₂ in both, and no such range is 0.05 eV wide. Within that stretch it comes nearest at 6.08 eV, where ε is 0.08 + 3.2i across c and −0.09 + 3.1i along c.", "The remaining notes are on the crystal's structure and ground state.", "The crystal's relaxation began in space group Fddd with 4 atoms in the primitive cell, and ended within 0.03 Å of the higher symmetry of space group I4_1/amd."]}, "run_times": {"this_property": ["r²SCAN single point with independent-particle optics (4 atoms, 864 k-points, 62 bands, k·p interpolation between the k-points): 36 s on 4 vCPUs (AMD EPYC)."]}}